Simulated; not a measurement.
{"formula": "TaMnFe", "space_group": "Imma", "property": "relaxed structure and formation energy", "method": {"name": "r²SCAN", "program": "dft", "known_error": "On magnetic metals in our tests, it missed measured formation enthalpies by 0.08 eV per atom and volumes by 2% on average. Its competing phases and elements may have used any of our builds. Put on one zero, their energies agreed within 0.13 meV per atom in nine of ten, but about one magnetic run in fifty ended in another state."}, "notes": ["A learned potential took the relaxation's first steps, and DFT finished it. No distortion of lower symmetry was looked for, except any that an order of spins or orbitals brings, so the crystal may be unstable against one.", "In our tests the cohesive energies of 22 transition metals missed by 0.4 eV per atom on average, and a compound carries its elements' errors in proportion.", "The states at the Fermi level are averaged over about 0.1 eV.", "The formation energy is relative to bcc Ta, antiferromagnetic δ-Mn (lower in r²SCAN than its usual form) and ferromagnetic bcc Fe.", "Our list of phases has no other structure of this formula, so none was compared.", "r²SCAN puts the magnetic metals Cr, Fe and Co too low in energy beside many of their compounds, so one that has been made can seem unstable, most of all where that element is among its competing phases. In our tests, the formation energies of CoSb, Co₂P, Zr₂Co, HfCo₂, FeGe, FeSi and Cr₃Si lay about 0.1 to 0.2 eV per atom above measured ones, but those of Pt's alloys with Cr or Fe (CrPt₃, FePt, FePt₃ and Fe₃Pt) lay about as far below.", "r²SCAN can give a metal moments that are too large, or that the real one lacks, and can choose the wrong order."], "structure": {"cell": {"a": 4.939, "b": 4.801, "c": 6.871}, "sites": [["Ta", "4e", 0, 0.25, 0.6262], ["Mn", "4c", 0.25, 0.25, 0.25], ["Fe", "4a", 0, 0, 0]], "relaxed_in": "r²SCAN", "before_relaxation": {"source": "a calculated one from the Alexandria database", "space_group": "Imma", "cell": {"a": 4.749, "b": 4.823, "c": 6.843}, "sites": [["Ta", "4e", 0, 0.25, 0.6236], ["Mn", "4c", 0.25, 0.25, 0.25], ["Fe", "4a", 0, 0, 0]]}}, "values": {"formation_energy_eV_per_atom": -0.089, "energy_above_hull_meV_per_atom": 30, "cohesive_energy_eV_per_atom": 5.37, "band_gap_eV": 0.0, "states_at_fermi_level_per_eV_per_atom": 0.51, "unenhanced_sommerfeld_coefficient_mJ_per_K2_per_mol_of_atoms": 1.21, "density_g_per_cm3": 11.89, "volume_Å3_per_atom": 13.58, "magnetic_order": "ferromagnetic", "kind_of_order_is_decided_in_this_method": true, "net_moment_μB_per_formula_unit": 3.74, "formation_energy_with_spin_orbit_eV_per_atom": -0.093, "band_gap_with_spin_orbit_eV": 0.0, "states_at_fermi_level_with_spin_orbit_per_eV_per_atom": 0.55, "dimensions_of_bonding": 3, "is_polar": false, "nearest_neighbours_Å": {"Fe–Fe": 2.4, "Mn–Fe": 2.43, "Ta–Mn": 2.83}, "neighbours": {"Ta": "6 Mn (4 at 2.83 and 2 at 2.86 Å), 6 Fe (2 at 2.83 and 4 at 2.88 Å) and 4 Ta (2 at 2.96 and 2 at 3.00 Å)", "Mn": "4 Fe at 2.43 Å, 2 Mn at 2.47 Å and 6 Ta (4 at 2.83 and 2 at 2.86 Å) [icosahedron]", "Fe": "2 Fe at 2.40 Å, 4 Mn at 2.43 Å and 6 Ta (2 at 2.83 and 4 at 2.88 Å) [icosahedron]"}, "lowest_mixture_of_other_formulas": [{"formula": "TaMn", "space_group": "Pm-3m", "share_of_atoms": 0.5, "formation_energy_eV_per_atom": -0.131, "structure_is_by_analogy": true}, {"formula": "TaMnFe4", "space_group": "F-43m", "share_of_atoms": 0.5, "formation_energy_eV_per_atom": -0.107, "structure_is_from": "Alexandria"}], "energy_above_that_mixture_meV_per_atom": 30}, "notes_on_the_results": {"notes": ["The values with spin–orbit coupling rest on a further run, with no atom moved and the spins started along c. All the others leave it out. The coupling's change in the states at the Fermi level is only rough, above all near a band's edge, since its tetrahedra aren't corrected for the bands' curvature.", "The hull is built from a list of measured and predicted phases of these elements, in the same method. Most of those were relaxed by a learned potential and then loosely by DFT, which in a few left the potential's cell as it was. Where a further search of such a phase's structure and magnetic order ended lower and lowers the hull, that result counts.", "The relaxed crystal is itself among the listed phases, one from Alexandria."]}, "run_times": {"relaxation_and_ground_state": ["The learned potential PET-OMat, first guess at the structure, which DFT may not use (6 atoms): 8 s on 4 vCPUs (AMD EPYC).", "r²SCAN single point, 3 runs (6 atoms, spin-polarised): from 16 s (5×5×5 k-mesh) to 41 s (8×8×8 k-mesh, light settings) on 4 vCPUs (AMD EPYC), summing to 90 s.", "r²SCAN relaxation, 4 runs (spin-polarised): from 14 s (6 atoms, 8×8×8 k-mesh, 7 steps) to 52 s (12 atoms, 240 k-points, 8 steps) on 16 vCPUs (AMD EPYC), summing to 2.6 min.", "r²SCAN single point, 11 runs: from 8 s (6 atoms, 8×8×8 k-mesh, light settings) to 50 s (12 atoms, 256 k-points, spin-polarised, light settings) on 4 vCPUs (AMD EPYC), summing to 4.6 min.", "r²SCAN single point, 8 runs (spin-polarised): from 11 s (6 atoms, 8×8×8 k-mesh, light settings) to 28 s (12 atoms, 500 k-points) on 16 vCPUs (AMD EPYC), summing to 2.1 min.", "r²SCAN single point with band energies (6 atoms, 10×10×10 k-mesh, bands at 433 k-points, spin-polarised): 20 s on 16 vCPUs (AMD EPYC).", "r²SCAN single point with density of states (6 atoms, 6×6×6 k-mesh, 12×12×12 k-mesh for the density of states, spin-polarised): 10 s on 16 vCPUs (AMD EPYC).", "r²SCAN+SOC single point with density of states (6 atoms, 6×6×6 k-mesh, 12×12×12 k-mesh for the density of states): 25 s on 16 vCPUs (AMD EPYC).", "Together these used 1.9 vCPU-hours."]}}